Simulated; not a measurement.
{"formula": "SrLaCuAlO5", "space_group": "Pbcm", "property": "magnetic ground state among collinear orders", "method": {"name": "r²SCAN+U (U = 3 eV on Cu)", "program": "dft", "known_error": "It can choose the wrong order, or give one to a crystal that really has none, and on three antiferromagnets of divalent Cu in our tests, r²SCAN with a U made the strongest coupling 1.3 to 1.9 times the measured one. Its competing phases and elements may have used any of our builds. Put on one zero, their energies agreed within 0.13 meV per atom in nine of ten, but about one magnetic run in fifty ended in another state."}, "notes": ["The moments are spins alone, and a site's is that within a sphere whose radius is about 0.4 of its atom's shortest bond.", "In our tests on ten oxides and oxychlorides of divalent Cu, the gap in r²SCAN with a U missed measured ones by 0.4 eV on average, and was from 1.0 too narrow to 0.4 too wide."], "caution": "Some of these results are doubtful; see the notes after them.", "structure": {"cell": {"a": 7.928, "b": 11.064, "c": 5.446}, "sites": [["Sr", "4d", 0.2591, 0.0959, 0.25], ["La", "4d", 0.1912, 0.6342, 0.25], ["Cu", "4d", 0.0233, 0.3737, 0.25], ["Al", "4d", 0.4942, 0.3412, 0.25], ["O", "4a", 0, 0, 0], ["O", "4c", 0.0303, 0.25, 0], ["O", "4c", 0.4366, 0.25, 0], ["O", "4d", 0.285, 0.8558, 0.25], ["O", "4d", 0.3769, 0.4737, 0.25]], "relaxed_in": "r²SCAN+U (U = 3 eV on Cu)", "starting_structure": "a calculated one from the Materials Project"}, "values": {"magnetic_order": "antiferromagnetic", "kind_of_order_is_decided_in_this_method": true, "net_moment_μB_per_formula_unit": 0.0, "site_moments_μB": {"Cu": [0.59, -0.59]}, "list_of_orders": [{"order": "the ground state's order (spins opposed in all of the Cu–Cu pairs at 3.86 Å, all at 3.92 Å and none at 7.93 Å)", "energy_meV_per_magnetic_atom": -185}, {"order": "spins opposed in all of the Cu–Cu pairs at 3.86 Å, all at 3.92 Å and all at 7.93 Å", "energy_meV_per_magnetic_atom": -185}, {"order": "spins opposed in all of the Cu–Cu pairs at 3.86 Å, none at 3.92 Å and none at 7.93 Å", "energy_meV_per_magnetic_atom": -120}, {"order": "spins opposed in all of the Cu–Cu pairs at 3.86 Å, none at 3.92 Å and all at 7.93 Å", "energy_meV_per_magnetic_atom": -120}, {"order": "parallel spins (0.5 μB on Cu)", "energy_meV_per_magnetic_atom": 0}]}, "ground_state": {"method": "r²SCAN+U", "program": "dft", "energy_above_hull_meV_per_atom": 32}, "notes_on_the_results": {"notes": ["By their coarse meshes of k-points, the list's energies can be several meV off.", "Spins are opposed in all of the Cu–Cu pairs at 3.86 Å and in all at 3.92 Å. The spins form alternating (010) layers, 2.8 Å apart. The pairs that O bridges at over 140° are Cu–O–Cu at 3.86 Å (177°) and 3.92 Å (180°), all opposed.", "This is the lowest state found from 16 collinear starts. The list's distances and energies, per Cu, are from rougher runs with fewer k-points, on the structure relaxed from parallel spins. With the full k-points, and relaxed only where that promised a gain, this state lies 179 meV per Cu below parallel spins. Relaxing this order promised next to no gain, so its structure is the one to which the parallel start relaxed. The list leaves out further states, from −111 up. In the list, the state at 0 is a metal.", "The electrons with a U may settle in several states, and this is the lowest that a search found in this cell."]}}